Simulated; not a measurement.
{"formula": "C10H6Br4Cl2CoN2", "space_group": "P-4b2", "property": "Bader charges", "method": {"name": "r²SCAN+rVV10, with Bader's analysis of the density", "program": "our DFT code", "known_error": "In our tests on over 100 crystals, our DFT code's and VASP's mean charges of an element differed by 0.01 e in the median, and by about 0.3 e at most, in perchlorates, where our DFT code's match a calculation with all the electrons."}, "notes": ["Sites are numbered by element in the order of the structure's list, and are given only where an element's atoms differ by 0.05 e or more.", "A Bader charge is not an oxidation state: in a salt it's usually smaller, and in an alloy it also counts how the atoms share the space.", "Our own script averages the atoms' charges, and gives any maximum of the density on a bond between two like atoms of a non-metal or metalloid to those atoms.", "The remaining notes are on the crystal's structure and ground state.", "Without a U, the gap in r²SCAN+rVV10 of a compound with moments on an open d shell can be several times too narrow.", "r²SCAN+rVV10 can choose the wrong magnetic order, or give one to a crystal that really has none."], "caution": "The crystal's structure or ground state is in some doubt; see the notes after the results.", "structure": {"cell": {"a": 13.712, "c": 3.686}, "sites": [["Co", "2c", 0, 0.5, 0], ["C", "4g", 0.2445, 0.7445, 0], ["C", "8i", 0.0908, 0.298, 0.1132], ["C", "8i", 0.1616, 0.2258, 0.1199], ["N", "4g", 0.3886, 0.8886, 0], ["H", "4g", 0.1887, 0.6887, 0], ["H", "8i", 0.0171, 0.2843, 0.2037], ["Br", "8i", 0.1003, 0.8696, 0.7038], ["Cl", "4h", 0.0845, 0.5845, 0.5]], "relaxed_in": "r²SCAN+rVV10", "starting_structure": "a measured one from the Crystallography Open Database"}, "values": {"mean_charges_e": {"Co": 1.27, "C": 0.2, "N": -1.31, "H": 0.14, "Br": -0.04, "Cl": -0.68}, "charges_of_unlike_sites_e": {"C1": 0.05, "C2": 0.58, "C3": -0.09}, "mean_basin_volumes_Å3": {"Co": 10.4, "C": 9.6, "N": 12.5, "H": 5.3, "Br": 32.1, "Cl": 27.5}}, "ground_state": {"method": "r²SCAN+rVV10", "program": "our DFT code", "energy_above_hull_meV_per_atom": 264, "magnetic_order": "antiferromagnetic"}, "notes_on_the_results": {"notes": ["The remaining notes are on the crystal's structure and ground state.", "In its magnetic order, a distortion strains the crystal by up to 0.3% and shifts atoms by up to 0.03 Å, which is averaged out in the structure that is given."]}, "run_times": {"this_property": ["Our DFT code, r²SCAN+rVV10 single point with Bader charges (100 atoms, 45 k-points, spin-polarised): 7.6 min on 16 vCPUs (AMD EPYC)."]}}